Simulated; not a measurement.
{"formula": "LaY3Ag4", "space_group": "P4/mmm", "property": "orbital make-up of the electronic states", "method": {"name": "r²SCAN, with Löwdin's projections of the states", "program": "our DFT code", "known_error": "In our tests on 61 crystals, our DFT code and VASP agreed within 0.05 eV on a centre and 1 point on a share nine times in ten, but another choice of orbitals often changes a share by 10 to 60% of itself, and typically moves a centre by 0.1 eV, or by 0.3 for an early metal's d and 0.7 for a metal's p."}, "notes": ["Our DFT code projects the states on free atoms' orbitals, made orthogonal by Löwdin's method, and our own script averages over energy, so counts and shares are approximate.", "A shell's centre is the mean energy of the middle 80% of its filled states, over all its element's atoms, and its marks are the means around their 10% and 90% points. Its count includes its share of the bonds, so a formally empty shell has one too.", "Energies are from the Fermi level, and states are counted down to −12 eV, or −17 for La 5d and Y 4d. A shell may have gaps between its marks, so its centre is a mean and needn't be a level. Weight in a distant band can pull a mark far out, and the centre too.", "Densities of states are of both spins, and are converged to about 5%, except beside narrow peaks and in dips. Those at the Fermi level are averaged over about 0.1 eV, so beside a steep edge they take in its tail.", "The rest of the states lies in shells that aren't named, such as most elements' outer s, or in no orbital, as between the atoms. Most metals' empty p shells aren't projected on, so their neighbours' counts and shares take in part of that weight.", "The d shells of La and Y are wide enough to take in part of the neighbours' states, so their weight in the filled states and at the Fermi level can be too high.", "The f shell of La is empty in the free atom, so its count is mixed in from other states, and its weight in the filled states and at the Fermi level depends much on the projection."], "caution": "The crystal's structure or ground state is in some doubt; see the notes after the results.", "structure": {"cell": {"a": 5.198, "c": 7.351}, "sites": [["La", "1a", 0, 0, 0], ["Y", "1b", 0, 0, 0.5], ["Y", "1c", 0.5, 0.5, 0], ["Y", "1d", 0.5, 0.5, 0.5], ["Ag", "4i", 0, 0.5, 0.2646]], "relaxed_in": "r²SCAN", "starting_structure": "a calculated one from the Alexandria database"}, "values": {"filled_shells": {"La 5d": {"electrons_per_atom": 2.5, "centre_eV": -1.85, "lower_mark_eV": -5.2, "upper_mark_eV": -0.3}, "La 4f": {"electrons_per_atom": 0.2, "centre_eV": -1.55, "lower_mark_eV": -5.2, "upper_mark_eV": -0.1}, "Y 4d": {"electrons_per_atom": 2.1, "centre_eV": -1.84, "lower_mark_eV": -5.2, "upper_mark_eV": -0.2}, "Ag 4d": {"electrons_per_atom": 9.7, "centre_eV": -5.17, "lower_mark_eV": -5.5, "upper_mark_eV": -4.7}}, "states_at_the_fermi_level_per_eV_per_atom": 0.65, "mean_states_per_eV_per_atom_in_ranges_from_the_fermi_level": {"−1.5 to 0 eV": 0.6, "−0.3 to 0 eV": 0.65, "0 to 0.3 eV": 0.63, "0 to 1.5 eV": 0.98}, "shares_at_the_fermi_level_percent": {"Y 4d": 49, "La 5d": 18, "Ag 4d": 5, "La 4f": 2, "the rest": 26}, "states_at_the_fermi_level_per_eV_per_atom_of_its_element": {"La 5d": 0.91, "La 4f": 0.13, "Y 4d": 0.85, "Ag 4d": 0.058}}, "ground_state": {"method": "r²SCAN", "program": "our DFT code", "energy_above_hull_meV_per_atom": 14, "magnetic_order": "none"}, "notes_on_the_results": {"notes": ["Within 1.5 eV of the Fermi level the density of states, per eV and atom and averaged over about 0.1 eV, is highest (1.71) at +1.40 eV. Within 1.5 eV of the Fermi level it is lowest (0.15) at +1.00 eV.", "The remaining notes are on the crystal's structure and ground state.", "Another structure of this formula, one built by analogy with a form of Y₃ScAg₄, in space group P4/mmm too but with its atoms arranged differently, lies 10 meV per atom below the crystal."]}, "run_times": {"this_property": ["Our DFT code, r²SCAN single point with density of states (8 atoms, 245 k-points, 1,521-point k-mesh for the density of states): 10 s on 16 vCPUs (AMD EPYC)."]}}